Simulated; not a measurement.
{"formula": "Na2ThF6", "space_group": "P321", "property": "band gap", "method": {"name": "HSE06, without phonons or spin–orbit coupling, but for the values that name the coupling", "program": "dft"}, "notes": ["HSE06's band edges were sought on its k-mesh, at points where the ground state's bands lie at or near their edges, and where its own levels pointed to a narrower gap. So a place that symmetry doesn't fix is usually taken from those bands, and is only rough.", "The change that spin–orbit coupling makes to the gap is from HSE06 made self-consistent with it.", "Coordinates of k are in the reciprocal axes of the conventional cell."], "values": {"band_gap_eV": 9.07, "gap_type": "indirect", "valence_top_at": "near k = (0.5, 0, 0.4)", "conduction_bottom_at": "Γ", "least_direct_gap_eV": 9.16, "least_direct_gap_at": "Γ", "band_gap_with_spin_orbit_eV": 8.92, "least_direct_gap_with_spin_orbit_eV": 9.01}, "structure": {"cell": {"a": 5.946, "c": 3.838}, "sites": [["Na", "2d", "1/3", "2/3", 0.4111], ["Th", "1a", 0, 0, 0], ["F", "3e", 0.618, 0, 0], ["F", "3f", 0.2536, 0, 0.5]], "relaxed_in": "r²SCAN", "starting_structure": "a calculated one from the Materials Project"}, "ground_state": {"method": "r²SCAN", "program": "dft", "energy_above_hull_meV_per_atom": 0, "band_gap_eV": 7.35, "band_gap_with_spin_orbit_eV": 7.2, "magnetic_order": "none"}, "notes_on_the_results": {"on_the_method": {"known_error": "In our tests on 19 halides to which it gave over 6 eV, HSE06 was 2 eV narrower than the measured gap on average."}}, "run_times": {"this_property": ["HSE06 single point with band energies, 2 runs (9 atoms): 12 s (36 k-points, bands at 3 k-points) and 43 s (60 k-points, bands at 4 k-points) on 16 vCPUs.", "HSE06+SOC single point with band energies (9 atoms, 36 k-points, bands at 3 k-points): 57 s on 16 vCPUs (AMD EPYC).", "Together these used 30 vCPU-minutes."]}}